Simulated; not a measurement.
{"formula": "Mn2ScO6", "space_group": "P-31m", "property": "plasma frequency and Fermi velocity", "method": {"name": "r²SCAN+U (U = 1.7 eV on Mn)", "program": "The DFT code and BoltzTraP2 26.3.1", "known_error": "In our tests on 28 metals, its plasma frequencies missed the measured ones by 13% in the median and were mostly too high, most of all in the magnets Fe and FeSn, at 1.7 and 2.6 times the measured."}, "notes": ["BoltzTraP2 interpolated the bands from 280 irreducible k-points. The sums over the Fermi surface are at 300 K, without spin–orbit coupling. The plasma frequency is Drude's, unscreened. All electrons are taken to have one mean free path λ, which isn't calculated. Correlations that make electrons heavier are left out.", "These figures depend on the U, and this method can leave a real Mott insulator metallic.", "These are the figures of the magnetic order that is given, and can change much with that order.", "The remaining notes are on the crystal's structure and ground state.", "r²SCAN+U can choose the wrong magnetic order, or give one to a crystal that really has none."], "caution": "The crystal's structure or ground state is in some doubt; see the notes after the results.", "values": {"plasma_frequency_eV": 1.11, "rms_fermi_velocity_1e5_m_per_s": 0.7, "resistivity_times_mean_free_path_1e-16_ohm_m2": 31.0, "lowest_plasma_frequency_eV": 1.05, "highest_plasma_frequency_eV": 1.21, "resistivity_times_mean_free_path_along_best_axis_1e-16_ohm_m2": 27.4, "resistivity_times_mean_free_path_along_worst_axis_1e-16_ohm_m2": 33.2, "spin_polarisation_of_current_percent": 100}, "structure": {"cell": {"a": 4.874, "c": 4.491}, "sites": [["Mn", "2c", "1/3", "2/3", 0], ["Sc", "1b", 0, 0, 0.5], ["O", "6k", 0.3553, 0, 0.2279]], "relaxed_in": "r²SCAN+U (U = 1.7 eV on Mn)", "starting_structure": "a calculated one from the Alexandria database"}, "ground_state": {"method": "r²SCAN+U", "program": "dft", "energy_above_hull_meV_per_atom": 82, "magnetic_order": "ferromagnetic"}, "notes_on_the_results": {"notes": ["The plasma frequency is 1.05 eV in the ab plane and 1.21 along c, with a root mean square of 1.11.", "The resistivity times λ is 33.2 × 10⁻¹⁶ Ω m² in the ab plane and 27.4 along c, with a harmonic mean of 31.0.", "The mean plasma frequency is 1.11 eV for the majority spin and 0.00 eV for the minority spin, which add in squares. In these sums the two spins have 0.97 and 0.00 states per eV and atom. With one relaxation time, the current's spin polarisation is 100%, in favour of the majority spin.", "The remaining notes are on the crystal's structure and ground state.", "The crystal comes out as a metal with its U, which suits insulators: a U favours moments, and an order of charges or orbitals that would open a gap can be missed."]}, "run_times": {"this_property": ["r²SCAN+U single point with band energies, 3 runs (9 atoms, 1,200 k-points, spin-polarised): from 14 s (bands at 280 k-points) to 22 s (bands at 124 k-points) on 16 vCPUs (AMD EPYC), summing to 52 s.", "BoltzTraP2, band interpolation and Boltzmann transport, 2 runs (9 atoms, 4 bands): 3 s (124 irreducible k-points) and 4 s (280 irreducible k-points) on 4 vCPUs (Intel Xeon).", "Together these used 14 vCPU-minutes."]}}